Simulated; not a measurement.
{"formula": "BiAl2BO6", "space_group": "C2/c", "property": "relaxed structure and formation energy", "method": {"name": "r²SCAN", "program": "dft", "known_error": "On oxides and halides in our tests, it missed measured formation enthalpies by 0.07 eV per atom and volumes by 1% on average. Its competing phases and elements may have used any of our builds. Put on one zero, their energies agreed within 0.13 meV per atom in nine of ten, but about one magnetic run in fifty ended in another state."}, "notes": ["A learned potential took the relaxation's first steps, and DFT finished it. No distortion of lower symmetry was looked for, except any that an order of spins or orbitals brings, so the crystal may be unstable against one.", "The values with spin–orbit coupling rest on a further run, with no atom moved. All the others leave it out. In our tests on four compounds of Pb, formation energies lay 0.12 eV per atom below measured enthalpies on average without the coupling, and 0.03 below with it.", "The hull is built from a list of measured and predicted phases of these elements, in the same method. Most of those were relaxed by a learned potential and then loosely by DFT, which in a few left the potential's cell as it was.", "Without spin–orbit coupling, which lowers free atoms of Tl, Pb, Bi and Po, the cohesive energy is too high.", "A label such as O1 counts that element's sites, in the structure's order.", "Our list of phases has no other structure of this formula, so none was compared.", "With spin–orbit coupling a gap in r²SCAN is usually too narrow, so it needn't be nearer the real one than the gap without."], "values": {"formation_energy_eV_per_atom": -2.559, "energy_above_hull_meV_per_atom": 96, "cohesive_energy_eV_per_atom": 5.83, "band_gap_eV": 3.91, "gap_is_direct": false, "least_direct_gap_eV": 3.94, "density_g_per_cm3": 5.33, "volume_Å3_per_atom": 11.51, "magnetic_order": "none", "formation_energy_with_spin_orbit_eV_per_atom": -2.505, "band_gap_with_spin_orbit_eV": 3.39, "least_direct_gap_with_spin_orbit_eV": 3.41, "dimensions_of_bonding": 3, "is_polar": false, "nearest_neighbours_Å": {"B–O": 1.45, "Al–O": 1.74, "Bi–O": 2.31}, "neighbours": {"Bi": "8 O at 2.31 to 2.71 Å [2 more O at 3.14 Å]", "Al": "4 O at 1.74 to 1.80 Å [AlO₄, with angles of 95 to 132°]", "B": "4 O (2 at 1.45 and 2 at 1.48 Å)", "O1": "1 B at 1.45 Å, 1 Al at 1.74 Å (B–O–Al 152°) and 1 Bi at 2.31 Å", "O2": "1 B at 1.48 Å, 1 Al at 1.76 Å (B–O–Al 134°) and 2 Bi at 2.50 and 2.71 Å", "O3": "2 Al at 1.77 and 1.80 Å (127° apart) and 1 Bi at 2.51 Å"}, "shortest_distances_of_other_pairs_Å": {"Bi–B": 2.97, "Al–Al": 3.19, "Bi–Al": 3.23}, "lowest_mixture_of_other_formulas": [{"formula": "Bi2Al4O9", "space_group": "Pbam", "share_of_atoms": 0.517, "formation_energy_eV_per_atom": -2.661, "structure_is_from": "the Materials Project"}, {"formula": "BiAl3(BO3)4", "space_group": "R32", "share_of_atoms": 0.414, "formation_energy_eV_per_atom": -2.733, "structure_is_from": "the Materials Project"}, {"formula": "Bi3B5O12", "space_group": "Pnma", "share_of_atoms": 0.069, "formation_energy_eV_per_atom": -2.15, "structure_is_from": "the Materials Project"}], "energy_above_that_mixture_meV_per_atom": 96}, "structure": {"cell": {"a": 10.354, "b": 8.589, "c": 5.941, "beta": 119.38}, "sites": [["Bi", "4e", 0, 0.1912, 0.25], ["Al", "8f", 0.2045, 0.432, 0.147], ["B", "4e", 0, 0.8141, 0.25], ["O", "8f", 0.0886, 0.2771, 0.9822], ["O", "8f", 0.1019, 0.0899, 0.7], ["O", "8f", 0.1706, 0.4212, 0.4162]], "relaxed_in": "r²SCAN", "before_relaxation": {"source": "a calculated one from the Alexandria database", "space_group": "C2/c", "cell": {"a": 10.46, "b": 8.652, "c": 5.989, "beta": 119.35}, "sites": [["Bi", "4e", 0, 0.1892, 0.25], ["Al", "8f", 0.2046, 0.4314, 0.1462], ["B", "4e", 0, 0.814, 0.25], ["O", "8f", 0.0883, 0.2763, 0.9824], ["O", "8f", 0.1014, 0.0893, 0.6994], ["O", "8f", 0.1715, 0.4219, 0.4156]]}}, "notes_on_the_results": {"notes": ["Through its 8 O, Bi shares edges with 2 Bi, 2 Al and 3 B, and corners with 6 Al. Through its 4 O, Al shares an edge with 1 Bi, and corners with 3 Bi, 2 Al (Al–O–Al 127°) and 2 B. Through its 4 O, B shares edges with 3 Bi, and corners with 4 Al.", "The formation energy is relative to rhombohedral Bi, fcc Al, α-rhombohedral B and O₂ molecules.", "No moments survive from a start with parallel spins.", "The band gap is indirect, from a point near k = (0.5, 0, 0.19) to a point near k = (0.8, 0, −0.04). At their nearest, the two edges' k-points lie 0.25 Å⁻¹ apart. The least direct gap lies at the zone-boundary point k = (1, 0, 0). Here k is in the reciprocal axes of the conventional cell.", "Without spin–orbit coupling, a wide gap in r²SCAN of an oxide of Bi is typically within about 10% of the measured edge of absorption."]}, "run_times": {"relaxation_and_ground_state": ["The learned potential PET-MAD, first guess at the structure, which DFT may not use (20 atoms): 10 s on 4 vCPUs (Intel Xeon).", "r²SCAN single point, 2 runs (20 atoms): 13 s (32 k-points) and 16 s (45 k-points, spin-polarised) on 4 vCPUs.", "r²SCAN single point (20 atoms, 180 k-points): 9 s on 16 vCPUs (AMD EPYC).", "r²SCAN relaxation (20 atoms, 45 k-points, 6 steps): 10 s on 16 vCPUs (AMD EPYC).", "r²SCAN single point with band energies, 2 runs (20 atoms, 45 k-points): 5 s (bands at 34 k-points) and 10 s (bands at 88 k-points) on 16 vCPUs (AMD EPYC).", "r²SCAN single point with band energies, 2 runs (20 atoms, 45 k-points): 10 s (bands at 18 k-points) and 12 s (bands at 17 k-points) on 4 vCPUs (AMD EPYC).", "r²SCAN+SOC single point with band energies, 2 runs (20 atoms, 32 k-points): 10 s (bands at 14 k-points) and 11 s (with a search for the band edges over many further k-points) on 16 vCPUs (AMD EPYC).", "Together these used 19 vCPU-minutes."]}}